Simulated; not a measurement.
{"formula": "Sc2HfGa5", "space_group": "I4mm", "property": "relaxed structure and formation energy", "method": {"name": "r²SCAN", "program": "dft", "known_error": "On alloys and other crystals with few anions or none in our tests, it missed measured formation enthalpies by 0.05 eV per atom and volumes by 1.5% on average. Its competing phases and elements may have used any of our builds. Put on one zero, their energies agreed within 0.13 meV per atom in nine of ten, but about one magnetic run in fifty ended in another state."}, "notes": ["A learned potential took the relaxation's first steps, and DFT finished it. No distortion of lower symmetry was looked for, except any that an order of spins or orbitals brings, so the crystal may be unstable against one.", "The values with spin–orbit coupling rest on a further run, with no atom moved. All the others leave it out.", "The hull is built from a list of measured and predicted phases of these elements, in the same method. Most of those were relaxed by a learned potential and then loosely by DFT, which in a few left the potential's cell as it was.", "In our tests the cohesive energies of 22 transition metals missed by 0.4 eV per atom on average, and a compound carries its elements' errors in proportion.", "The states at the Fermi level are averaged over about 0.1 eV.", "A label such as Ga1 counts that element's sites, in the structure's order.", "The formation energy is relative to hcp Sc (ferromagnetic in r²SCAN, unlike the real metal; the moments lower that metal by about 40 meV per Sc atom), hcp Hf and α-Ga.", "Our list of phases has no other structure of this formula, so none was compared."], "structure": {"cell": {"a": 6.327, "c": 7.145}, "sites": [["Sc", "4b", 0, 0.5, 0], ["Hf", "2a", 0, 0, 0.1061], ["Ga", "2a", 0, 0, 0.4841], ["Ga", "8c", 0.2084, 0.2084, 0.7627]], "relaxed_in": "r²SCAN", "before_relaxation": {"source": "a calculated one from the Alexandria database", "space_group": "I4mm", "cell": {"a": 6.359, "c": 7.215}, "sites": [["Sc", "4b", 0, 0.5, 0], ["Hf", "2a", 0, 0, 0.098], ["Ga", "2a", 0, 0, 0.4789], ["Ga", "8c", 0.2102, 0.2102, 0.7604]]}}, "values": {"formation_energy_eV_per_atom": -0.55, "energy_above_hull_meV_per_atom": 70, "cohesive_energy_eV_per_atom": 4.13, "band_gap_eV": 0.0, "states_at_fermi_level_per_eV_per_atom": 0.38, "unenhanced_sommerfeld_coefficient_mJ_per_K2_per_mol_of_atoms": 0.9, "density_g_per_cm3": 7.17, "volume_Å3_per_atom": 17.87, "magnetic_order": "none", "formation_energy_with_spin_orbit_eV_per_atom": -0.55, "band_gap_with_spin_orbit_eV": 0.0, "states_at_fermi_level_with_spin_orbit_per_eV_per_atom": 0.38, "dimensions_of_bonding": 3, "is_polar": true, "nearest_neighbours_Å": {"Ga–Ga": 2.64, "Hf–Ga": 2.7, "Sc–Ga": 2.83}, "neighbours": {"Sc": "10 Ga (4 at 2.83, 4 at 2.94 and 2 at 3.17 Å), 2 Hf at 3.25 Å and 2 Sc at 3.57 Å", "Hf": "9 Ga (1 at 2.70, 4 at 2.84 and 4 at 3.08 Å) and 4 Sc at 3.25 Å", "Ga1": "1 Hf at 2.70 Å, 8 Ga (4 at 2.73 and 4 at 3.05 Å) and 4 Sc at 3.17 Å", "Ga2": "4 Ga (2 at 2.64, 1 at 2.73 and 1 at 3.05 Å), 4 Sc (2 at 2.83 and 2 at 2.94 Å) and 2 Hf at 2.84 and 3.08 Å"}, "lowest_mixture_of_other_formulas": [{"formula": "Sc3Ga5", "space_group": "Pnma", "share_of_atoms": 0.5, "formation_energy_eV_per_atom": -0.655, "structure_is_from": "the Materials Project"}, {"formula": "Hf2Ga3", "space_group": "Fdd2", "share_of_atoms": 0.312, "formation_energy_eV_per_atom": -0.561, "structure_is_from": "the Materials Project"}, {"formula": "ScGa2", "space_group": "Imma", "share_of_atoms": 0.188, "formation_energy_eV_per_atom": -0.624, "structure_is_from": "the Materials Project"}], "energy_above_that_mixture_meV_per_atom": 70}, "notes_on_the_results": {"notes": ["No lower state came from starting with parallel or opposed spins."]}, "run_times": {"relaxation_and_ground_state": ["The learned potential PET-MAD, first guess at the structure, which DFT may not use (8 atoms): 16 s on 4 vCPUs (AMD EPYC).", "r²SCAN single point, 7 runs: from 10 s (8 atoms, 6×6×6 k-mesh, spin-polarised, light settings) to 29 s (8 atoms, 4×4×4 k-mesh, spin-polarised) on 4 vCPUs, summing to 2.1 min.", "r²SCAN single point, 2 runs (16 atoms, 108 k-points, spin-polarised, light settings): 24 to 27 s each on 16 vCPUs (Intel Xeon).", "r²SCAN relaxation (8 atoms, 7×7×7 k-mesh, 5 steps): 15 s on 4 vCPUs (AMD EPYC).", "r²SCAN single point with band energies (8 atoms, 7×7×7 k-mesh, bands at 150 k-points): 15 s on 4 vCPUs (AMD EPYC).", "r²SCAN single point with density of states (8 atoms, 5×5×5 k-mesh, 10×10×10 k-mesh for the density of states): 10 s on 4 vCPUs (AMD EPYC).", "r²SCAN+SOC single point with density of states (8 atoms, 5×5×5 k-mesh, 10×10×10 k-mesh for the density of states): 38 s on 16 vCPUs (Intel Xeon).", "Together these used 36 vCPU-minutes."]}}